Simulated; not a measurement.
{"formula": "CO2", "space_group": "P4_2/mnm", "property": "surface energy and band edges", "of": {"face": "(1 0 0)", "termination": "O, with C at 0.82 Å beneath it as cut"}, "method": {"name": "r²SCAN+rVV10 on a slab, with HSE06 for the band edges that are marked so", "program": "dft", "known_error": "In our tests on ten faces, ionisation energies were on average 0.4 eV off in HSE06 and 0.8 in r²SCAN, and up to 1.1 and 1.7 too low (MgO), and seven faces' affinities 0.3 and 0.4 eV off on average, and up to 0.9 and 1.2; the surface energy is untested."}, "notes": ["Layers, chains or molecules can stay where the learned potential left them, with forces under the limit, so the outer atoms' moves are unsure.", "The cut breaks no bond between nearest neighbours.", "The slab is bare and stoichiometric. A learned potential (PET-OMat) chose its cut and starting positions, from which r²SCAN+rVV10 relaxed it, with its middle held. A reconstruction may have been missed.", "The remaining notes are on the crystal's structure and ground state.", "In a crystal of molecules, the gap in r²SCAN+rVV10 was typically 35 to 45% narrower than by G₀W₀ in our tests."], "caution": "Some of these results are doubtful; see the notes after them.", "values": {"surface_energy_J_per_m2": 0.14, "ionisation_energy_eV": 9.28, "electron_affinity_eV": 2.09, "ionisation_energy_hse06_eV": 10.11, "electron_affinity_hse06_eV": 1.69, "gap_at_face_eV": 7.19, "tensile_surface_stress_averaged_over_directions_N_per_m": 0.1, "outer_atoms_move_out_from_slab_middle_A": {"O": 0.11}}, "structure": {"cell": {"a": 4.193, "c": 4.605}, "sites": [["C", "2a", 0, 0, 0], ["O", "4f", 0.1957, 0.1957, 0]], "relaxed_in": "r²SCAN+rVV10", "starting_structure": "a calculated one from the Open Quantum Materials Database", "slab": {"atoms": 36, "thickness_A": 25.2, "surface_cell": {"a": 4.6, "b": 4.19, "gamma": 90.0}}}, "ground_state": {"method": "r²SCAN+rVV10", "program": "dft", "energy_above_hull_meV_per_atom": 9, "magnetic_order": "none"}, "notes_on_the_results": {"notes": ["The gap is wider than any in our tests, so the band edges may be off by more than in those.", "The remaining notes are on the crystal's structure and ground state.", "The crystal's relaxation began in space group Pnnm with 6 atoms in the primitive cell, and ended within 0.03 Å of the higher symmetry of space group P4_2/mnm.", "The crystal lies 9 meV per atom above another structure of this formula, a measured one (COD 9007643) in space group Pa-3."]}, "run_times": {"this_property": ["The learned potential PET-OMat, first guess at the structure, which DFT may not use (6 atoms): 9 s on 4 vCPUs (Intel Xeon).", "The learned potential PET-OMat, screening and relaxations of candidate slabs, 3 runs (at most 128 atoms): from 60 s (1 face) to 5.0 min (12 faces) on 16 vCPUs (Intel Xeon), summing to 7.2 min.", "r²SCAN+rVV10 relaxation in a fixed cell, 8 runs (cell with vacuum): from 31 s (42 atoms, 12 k-points, 3 steps) to 1.8 min (48 atoms, 8 k-points, 5 steps) on 16 vCPUs, summing to 7.4 min.", "r²SCAN+rVV10 single point, 7 runs (cell with vacuum): from 17 s (30 atoms, 20 k-points) to 62 s (72 atoms, 15 k-points) on 16 vCPUs (AMD EPYC), summing to 3.6 min.", "r²SCAN+rVV10 single point, 9 runs: from 4 s (6 atoms, 150 k-points) to 39 s (30 atoms, 6 k-points, cell with vacuum) on 4 vCPUs, summing to 2.5 min.", "r²SCAN+rVV10 single point with band energies, 4 runs (cell with vacuum): from 35 s (42 atoms, 20 k-points, bands at 26 k-points) to 2.3 min (72 atoms, 15 k-points, bands at 35 k-points) on 16 vCPUs, summing to 5.1 min.", "r²SCAN+rVV10 single point with band energies, 2 runs (6 atoms, bands at 1 k-point): 4 s (64 k-points) and 4 s (5×5×5 k-mesh) on 4 vCPUs (Intel Xeon).", "HSE06 single point, 5 runs: from 7 s (6 atoms, 64 k-points) to 2.6 min (48 atoms, 6 k-points, cell with vacuum) on 16 vCPUs, summing to 5.5 min.", "Together these used 7.9 vCPU-hours.", "These runs were for 4 cuts of its faces together."]}}